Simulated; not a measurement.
{"formula": "Rb2CeTe3O12", "space_group": "R-3m", "property": "refractive index and optical absorption", "method": {"name": "r²SCAN by independent particles, moved to HSE06's gap, without excitons, local fields, phonons or spin–orbit coupling", "program": "dft", "known_error": "In our tests on 54 crystals with direct gaps over 1.2 eV, it missed the refractive index measured below the gap by 3% on average, while Abbe numbers were about a quarter too high, and absorption near the edge was often only half the measured."}, "notes": ["If p, d or f levels of Te form a band edge, spin–orbit coupling mixes them, which can brighten a weak or forbidden transition, though not one that parity forbids, and can shrink the spread between polarisations. r²SCAN misplaces the f levels of Ce, so the transitions from or to them are unreliable.", "The onsets share the error of HSE06's gap. In our three tests on gaps that end in an empty f level, HSE06 without spin–orbit coupling lay 0 to 1.1 eV above the measured optical gap.", "Coordinates of k are in the reciprocal axes of the conventional cell.", "The remaining notes are on the crystal's structure and ground state.", "The gap in r²SCAN is typically 20 to 30% too narrow, by our tests."], "values": {"refractive_index_at_long_wavelengths": 1.83, "electronic_permittivity": 3.35, "refractive_index_at_589_nm": 1.88, "refractive_index_at_589_nm_by_polarisation": {"across c": 1.86, "along c": 1.91}, "birefringence_at_long_wavelengths": 0.049, "birefringence_at_589_nm": 0.057, "abbe_number": 25, "onset_of_direct_absorption_at_1_per_μm_eV": 3.73, "onset_above_band_gap_eV": 0.33, "onset_of_direct_absorption_at_10_per_μm_eV": 4.35, "direct_absorption_at_589_nm_per_μm": 0, "efficiency_of_an_ideal_solar_cell_0.5_μm_thick_by_direct_absorption_percent": 0.7}, "structure": {"cell": {"a": 7.268, "c": 19.156}, "sites": [["Rb", "6c", 0, 0, 0.3865], ["Ce", "3a", 0, 0, 0], ["Te", "9d", 0.5, 0, 0.5], ["O", "18h", 0.1321, 0.8679, 0.1833], ["O", "18h", 0.1401, 0.8599, 0.9298]], "relaxed_in": "r²SCAN", "starting_structure": "a calculated one from the Alexandria database"}, "ground_state": {"method": "r²SCAN", "program": "dft", "energy_above_hull_meV_per_atom": 0, "magnetic_order": "none"}, "notes_on_the_results": {"notes": ["Every transition is moved up by 1.27 eV, which makes the least direct gap 3.43 eV, as in HSE06. The band gap in HSE06 is 3.40 eV, and without phonons nothing is absorbed between the two.", "The transition across r²SCAN's least direct gap, at the zone-boundary point k = (0, 0, 1.5), is forbidden or nearly so: its Kane energy 2|p|²/m is under 0.01 eV. No transition at that point up to 3.0 eV higher has a mean Kane energy of 1 eV.", "Direct absorption that is under 1 per μm, but can still matter in a thick piece, begins at the least direct gap of 3.43 eV.", "Some polarisation reaches 1 per μm at 3.62 eV, and at 3.85 eV all of them do, a spread of 0.22 eV. By axis, it is first reached at 3.62 eV across c and 3.85 eV along c.", "Up to 10 eV, the mean ε₂, smoothed by 0.1 eV, has peaks of 2.2 at 5.5 eV and 2.0 at 6.9 eV."]}, "run_times": {"this_property": ["HSE06 single point with band energies (18 atoms, 50 k-points, bands at 2 k-points): 77 s on 16 vCPUs (AMD EPYC).", "r²SCAN single point with independent-particle optics (18 atoms, 4×4×4 k-mesh, 147 bands, k·p interpolation between the k-points): 46 s on 4 vCPUs (AMD EPYC).", "r²SCAN single point with independent-particle optics (18 atoms, 4×4×4 k-mesh, 1 k-point for the optics, 40 empty bands): 19 s on 4 vCPUs (AMD EPYC).", "Together these used 25 vCPU-minutes."]}}